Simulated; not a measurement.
{"material": "amorphous SiO₂/largely crystalline HfO₂ with an oxide layer of 75% In and 25% Ta", "family": "dipole layers between amorphous silica and largely crystalline hafnia", "design": {"dopant": "Ta", "codopant": "In", "share": 75}, "added_cations_1e14_per_cm2": {"In": 5.44, "Ta": 1.81}, "method": "Learned potentials made this structure. NEP89 quenched the two films, and PET-MAD relaxed them, and then, with every mass set to 25 u, melted the middle of the stack at 5000 K, held it at 3200 K for 4.5 ps, cooled it to 1400 K in 9 ps and then to 100 K, and relaxed it. r²SCAN at 500 eV (PAW, Γ point, dipole correction) then relaxed it for up to 12 steps, towards 0.12 eV/Å. Atoms tagged 0 stayed where the potentials put them, and those tagged 2 moved as one body. The undoped stacks' and crystalline oxides' values were calculated beforehand in the DFT code, with the same PAW files. A threshold shift is the vacuum step of a blank, which is the same stack with a layer of HfO₂, less this stack's.", "check_against_measurements": "This method missed its check: for six elements, differences between mean shifts were 0.32 V off, where 0.25 was allowed and predicting no change gives 0.44. That supports a large change's direction, and not its size. The other quantities are unchecked. No measured shift was compared for In.", "limits": "There is no silicon channel, gate metal or fixed charge, and the layer was put at the interface by hand. The potentials have no explicit long-range electrostatics. PET-MAD's energies favour large dipoles more than r²SCAN's do, so it probably exaggerates differences between layers. The slab's free faces can set its gap. The melt's height is fixed by an assumed volume for each oxide, which the added thickness mostly repeats.", "note": "This is one small glass. Its step scatters from glass to glass by 0.6 to 1.2 V, depending on the layer, so only the mean of many is a prediction. A state's shares are as the DFT code divides it among the atoms, and another division would give other shares.", "zero_of_the_shifts": "The blank only adds HfO₂ to HfO₂, which should shift nothing, yet its vacuum step lies 0.26 ± 0.05 V from that of the stack with no layer, for an unknown cause. So the zero of these shifts is unsure by about that much, and those from the blank were mostly more negative than the measured ones. This layer's mean shift is negative from the blank and positive from the stack with no layer, so the calculation doesn't show which way it moves a threshold.", "threshold_shift_of_all_cells_V": {"mean": -0.159, "standard_error": 0.066, "cells": 127, "mean_from_the_stack_with_no_layer": 0.106}, "r2SCAN": {"vacuum_step_hafnia_less_silica_eV": -1.061, "slab_gap_eV": 2.926, "highest_filled_state_shares": {"O": 0.96, "Si": 0.01, "Hf": 0.02, "In": 0.01, "Ta": 0.0}, "lowest_empty_state_shares": {"O": 0.53, "Si": 0.01, "Hf": 0.05, "In": 0.4, "Ta": 0.01}, "threshold_shift_V": 0.11, "largest_force_left_eV_per_angstrom": 0.104, "dopants": {"In": {"effective_coordination_number": 5.1, "oxygen_bond_angstrom": 2.148, "share_of_its_oxygens_on_Si": 0.09, "share_of_its_oxygens_on_Hf": 0.83}, "Ta": {"effective_coordination_number": 4.58, "oxygen_bond_angstrom": 1.923, "share_of_its_oxygens_on_Si": 0.6, "share_of_its_oxygens_on_Hf": 0.2}}, "Si_O_Si_bridges": 43, "oxygens_on_one_Si": 10, "O_O_bonds": 0}, "structure_from_the_learned_potentials": {"cell_angstrom": [10.5, 10.5, 29.0], "elements": "O O O O Si O O Si O O O Si O O Si O O Si O O O O O O O O O O Si O Si O Si O O Si O Si O O O O Si O Si O O Si O O Si Si Si O O Si O O O O O Si Si O Si Si O Si Si Si O O O O O O O O O O Hf Hf Hf Hf Hf O Hf O O Hf Hf O O O O O O O O Hf O O O Hf Hf O Hf O O Hf Hf O Hf O O Hf O O O O O O Hf O O Hf Hf Hf O O Hf Hf Hf O Hf O O O O O O O O O O In Ta O O Ta O O In O O O O O O In O In O In O In", "tags": "0100001010110000100011001011011001110111011010101010100011111110001101102121212122212111221212222211221212211112222121111221121121112222111112211111111111111111111111", "positions_angstrom": [[1.927, 1.31, 7.63], [7.581, 9.206, 12.318], [3.949, 4.829, 5.859], [0.362, 1.265, 5.509], [1.901, 1.433, 5.997], [4.692, 8.739, 5.375], [7.718, 5.505, 12.447], [2.369, 4.428, 5.989], [6.242, 5.249, 15.48], [0.579, 6.617, 7.433], [1.171, 6.764, 12.054], [6.347, 8.535, 13.148], [9.398, 4.539, 7.21], [5.057, 4.369, 8.06], [8.849, 8.543, 6.054], [2.846, 0.21, 5.483], [0.862, 9.379, 12.124], [0.757, 1.27, 8.746], [10.086, 7.746, 5.333], [2.122, 8.178, 5.854], [1.026, 1.587, 12.411], [9.146, 4.106, 10.923], [7.41, 8.107, 5.422], [7.438, 3.297, 8.435], [5.28, 2.571, 9.857], [5.612, 6.641, 6.668], [4.948, 7.862, 9.482], [2.828, 8.32, 10.816], [5.364, 5.053, 6.629], [1.456, 3.995, 11.37], [4.582, 2.328, 13.392], [6.166, 9.104, 7.493], [8.04, 3.655, 6.958], [5.436, 9.653, 13.826], [0.297, 5.271, 9.511], [9.122, 7.993, 9.274], [9.86, 1.13, 7.942], [1.55, 2.686, 13.482], [4.777, 1.365, 12.079], [0.425, 2.679, 9.477], [2.357, 2.89, 5.435], [8.326, 9.288, 9.833], [8.027, 5.322, 10.866], [6.804, 4.389, 6.148], [0.488, 0.347, 11.54], [1.598, 4.3, 7.444], [5.348, 7.751, 12.086], [5.981, 8.136, 6.185], [9.4, 0.488, 11.573], [1.528, 5.65, 5.234], [5.476, 1.168, 10.622], [9.491, 1.085, 6.355], [6.077, 3.778, 9.172], [8.904, 10.156, 5.903], [3.611, 9.394, 7.681], [0.962, 7.053, 5.915], [4.253, 1.455, 14.742], [0.166, 8.085, 9.891], [8.477, 6.637, 9.969], [1.065, 0.302, 10.0], [6.597, 4.858, 10.248], [8.068, 10.194, 11.143], [4.252, 7.489, 10.908], [8.875, 8.168, 7.629], [4.966, 9.235, 8.572], [0.256, 5.11, 7.948], [3.687, 5.953, 11.167], [0.174, 3.94, 10.416], [3.306, 9.262, 6.081], [1.241, 8.13, 11.135], [4.967, 10.47, 9.641], [8.444, 2.309, 6.135], [2.496, 6.609, 23.704], [2.425, 0.285, 20.187], [2.492, 1.36, 23.707], [1.459, 1.905, 14.905], [5.994, 9.049, 23.762], [4.668, 3.224, 19.553], [4.241, 1.399, 21.752], [4.802, 5.985, 17.66], [9.495, 5.238, 22.232], [4.244, 2.652, 23.337], [0.745, 7.901, 23.334], [3.03, 2.081, 16.499], [7.743, 7.902, 23.334], [9.562, 0.025, 20.098], [0.604, 6.593, 19.358], [8.428, 7.858, 16.981], [7.743, 1.402, 21.752], [0.744, 2.651, 23.335], [0.742, 1.262, 19.518], [2.495, 9.05, 23.766], [4.015, 8.634, 19.021], [0.746, 4.123, 21.946], [0.74, 1.4, 21.75], [2.495, 3.8, 23.764], [9.493, 6.606, 23.704], [7.741, 6.651, 21.75], [2.313, 4.078, 16.114], [4.331, 6.807, 19.538], [5.992, 6.608, 23.704], [9.494, 3.797, 23.758], [7.335, 2.809, 18.47], [2.497, 10.488, 22.238], [9.468, 9.206, 18.108], [5.994, 1.359, 23.707], [5.994, 5.238, 22.233], [7.036, 0.883, 10.849], [9.676, 2.535, 19.61], [7.8, 6.56, 19.679], [4.01, 1.424, 19.565], [7.744, 9.374, 21.946], [5.994, 10.488, 22.237], [9.495, 9.046, 23.758], [5.995, 3.8, 23.761], [7.936, 1.298, 19.632], [4.242, 6.649, 21.747], [2.532, 0.074, 16.273], [0.256, 5.415, 17.76], [4.58, 0.715, 17.725], [9.995, 3.148, 16.47], [4.244, 4.122, 21.947], [4.244, 7.9, 23.334], [5.965, 5.465, 20.103], [3.112, 3.119, 13.126], [7.745, 2.652, 23.335], [5.708, 9.603, 18.452], [4.357, 9.861, 15.464], [4.244, 9.372, 21.948], [2.494, 5.998, 19.876], [0.447, 4.882, 15.708], [5.792, 4.119, 18.26], [9.496, 10.488, 22.235], [0.748, 9.374, 21.948], [2.495, 5.237, 22.234], [7.744, 4.124, 21.945], [5.936, 0.454, 20.073], [7.148, 7.671, 14.31], [5.753, 8.919, 16.585], [9.504, 5.346, 20.089], [0.06, 0.46, 17.815], [9.494, 1.356, 23.707], [0.743, 6.649, 21.75], [7.559, 5.405, 18.014], [4.712, 3.282, 16.782], [9.198, 4.006, 18.229], [2.376, 5.356, 12.416], [5.634, 3.522, 13.624], [10.055, 9.579, 15.682], [7.466, 4.452, 14.059], [8.916, 5.416, 15.02], [2.293, 2.148, 18.433], [4.158, 4.997, 15.626], [8.291, 2.895, 14.157], [0.842, 8.178, 18.083], [3.356, 8.23, 15.303], [6.419, 7.894, 19.251], [3.271, 5.762, 13.949], [0.901, 4.177, 13.741], [6.579, 6.984, 16.539], [9.37, 7.851, 19.614], [1.555, 8.638, 16.139], [0.588, 6.904, 15.293], [10.253, 1.178, 15.864], [7.721, 10.352, 18.229], [9.156, 7.62, 14.996]]}, "structure_after_r2SCAN": {"cell_angstrom": [10.5, 10.5, 29.0], "elements": "O O O O Si O O Si O O O Si O O Si O O Si O O O O O O O O O O Si O Si O Si O O Si O Si O O O O Si O Si O O Si O O Si Si Si O O Si O O O O O Si Si O Si Si O Si Si Si O O O O O O O O O O Hf Hf Hf Hf Hf O Hf O O Hf Hf O O O O O O O O Hf O O O Hf Hf O Hf O O Hf Hf O Hf O O Hf O O O O O O Hf O O Hf Hf Hf O O Hf Hf Hf O Hf O O O O O O O O O O In Ta O O Ta O O In O O O O O O In O In O In O In", "tags": "0100001010110000100011001011011001110111011010101010100011111110001101102121212122212111221212222211221212211112222121111221121121112222111112211111111111111111111111", "positions_angstrom": [[1.927, 1.31, 7.63], [7.492, 9.21, 12.324], [3.949, 4.829, 5.859], [0.362, 1.265, 5.509], [1.901, 1.433, 5.997], [4.692, 8.739, 5.375], [7.638, 5.414, 12.466], [2.369, 4.428, 5.989], [6.0, 5.246, 15.281], [0.579, 6.617, 7.433], [1.07, 6.8, 11.968], [6.162, 8.6, 13.069], [9.398, 4.539, 7.21], [5.057, 4.369, 8.06], [8.849, 8.543, 6.054], [2.846, 0.21, 5.483], [0.831, 9.413, 12.121], [0.757, 1.27, 8.746], [10.086, 7.746, 5.333], [2.122, 8.178, 5.854], [0.933, 1.637, 12.376], [9.106, 4.109, 10.897], [7.41, 8.107, 5.422], [7.438, 3.297, 8.435], [5.266, 2.562, 9.821], [5.612, 6.641, 6.668], [4.901, 7.84, 9.426], [2.748, 8.354, 10.73], [5.364, 5.053, 6.629], [1.399, 3.951, 11.374], [4.434, 2.353, 13.295], [6.166, 9.104, 7.493], [8.04, 3.655, 6.958], [5.241, 9.73, 13.7], [0.291, 5.28, 9.512], [9.04, 8.019, 9.283], [9.86, 1.13, 7.942], [1.382, 2.845, 13.382], [4.508, 1.38, 11.973], [0.402, 2.691, 9.448], [2.357, 2.89, 5.435], [8.191, 9.296, 9.824], [7.977, 5.316, 10.882], [6.804, 4.389, 6.148], [0.435, 0.372, 11.53], [1.598, 4.3, 7.444], [5.219, 7.789, 12.003], [5.981, 8.136, 6.185], [9.336, 0.465, 11.534], [1.528, 5.65, 5.234], [5.381, 1.177, 10.621], [9.491, 1.085, 6.355], [6.07, 3.77, 9.163], [8.904, 10.156, 5.903], [3.611, 9.394, 7.681], [0.962, 7.053, 5.915], [4.069, 1.526, 14.648], [0.078, 8.164, 9.875], [8.437, 6.653, 10.015], [1.048, 0.316, 10.006], [6.563, 4.865, 10.23], [7.975, 10.202, 11.146], [4.148, 7.492, 10.822], [8.875, 8.168, 7.629], [4.966, 9.235, 8.572], [0.256, 5.11, 7.948], [3.581, 5.966, 11.061], [0.134, 3.939, 10.393], [3.306, 9.262, 6.081], [1.172, 8.18, 11.096], [4.961, 10.454, 9.637], [8.444, 2.309, 6.135], [2.172, 6.814, 23.507], [2.075, 0.478, 19.991], [2.168, 1.565, 23.51], [1.147, 2.12, 14.826], [5.669, 9.255, 23.566], [4.384, 3.354, 19.396], [3.916, 1.605, 21.556], [4.549, 6.182, 17.488], [9.17, 5.443, 22.036], [3.92, 2.858, 23.14], [0.421, 8.107, 23.138], [2.743, 2.234, 16.335], [7.418, 8.108, 23.137], [9.262, 0.237, 19.877], [0.302, 6.912, 19.196], [8.156, 8.038, 16.795], [7.419, 1.607, 21.555], [0.42, 2.857, 23.138], [0.411, 1.483, 19.285], [2.17, 9.255, 23.569], [3.678, 8.829, 18.79], [0.421, 4.329, 21.75], [0.416, 1.606, 21.554], [2.17, 4.006, 23.567], [9.168, 6.812, 23.508], [7.417, 6.857, 21.553], [2.04, 4.296, 16.03], [4.026, 7.034, 19.372], [5.668, 6.814, 23.508], [9.17, 4.003, 23.561], [7.069, 3.015, 18.285], [2.172, 10.693, 22.041], [9.167, 9.468, 17.839], [5.669, 1.565, 23.51], [5.669, 5.444, 22.037], [6.928, 0.901, 10.966], [9.366, 2.757, 19.493], [7.485, 6.818, 19.496], [3.701, 1.562, 19.381], [7.419, 9.58, 21.75], [5.67, 10.694, 22.04], [9.17, 9.252, 23.561], [5.67, 4.005, 23.564], [7.629, 1.488, 19.443], [3.917, 6.855, 21.551], [2.301, 0.214, 16.065], [-0.014, 5.738, 17.622], [4.302, 0.851, 17.537], [9.82, 3.452, 16.469], [3.919, 4.328, 21.75], [3.919, 8.106, 23.138], [5.656, 5.638, 19.903], [2.997, 3.243, 13.133], [7.42, 2.858, 23.138], [5.423, 9.759, 18.273], [4.114, 9.936, 15.335], [3.92, 9.578, 21.751], [2.182, 6.246, 19.682], [0.211, 5.097, 15.636], [5.502, 4.276, 18.136], [9.171, 10.693, 22.038], [0.423, 9.58, 21.751], [2.17, 5.443, 22.037], [7.419, 4.33, 21.749], [5.632, 0.628, 19.888], [6.906, 7.702, 14.224], [5.501, 8.983, 16.445], [9.189, 5.602, 19.907], [-0.357, 0.801, 17.546], [9.17, 1.561, 23.51], [0.419, 6.854, 21.553], [7.251, 5.635, 17.837], [4.406, 3.467, 16.645], [8.929, 4.275, 18.144], [2.284, 5.412, 12.354], [5.665, 3.379, 13.39], [9.713, 9.82, 15.502], [7.32, 4.389, 14.083], [8.668, 5.507, 14.956], [2.021, 2.316, 18.241], [3.832, 5.28, 15.651], [8.214, 2.805, 14.423], [0.553, 8.493, 17.917], [3.09, 8.307, 15.229], [6.045, 8.133, 19.272], [3.201, 5.913, 13.829], [0.76, 4.363, 13.64], [6.38, 7.051, 16.304], [9.027, 8.109, 19.379], [1.251, 8.89, 15.947], [0.33, 7.121, 15.109], [9.69, 1.558, 15.571], [7.396, 10.55, 18.033], [8.924, 7.841, 14.83]]}, "run_times": ["melt and quench of 2 cells with the learned potential PET-MAD, 64 runs (166 atoms): 2,047 to 6,101 s each on 4 vCPUs (AMD EPYC, Intel Xeon).", "r²SCAN relaxation, 128 runs (166 atoms): 127 to 1,337 s each on 16 vCPUs (AMD EPYC, Intel Xeon).", "HSE06 single point, 4 runs (166 atoms): 655 to 1,292 s each on 16 vCPUs (AMD EPYC, Intel Xeon)."]}